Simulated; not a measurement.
{"formula": "Li4Mn3Fe(BO3)4", "space_group": "P1", "property": "orbital make-up of the electronic states", "method": {"name": "r²SCAN+U (U = 1.7 eV on Mn and 2.5 eV on Fe), with Löwdin's projections of the states", "program": "our DFT code", "known_error": "In our tests on eleven compounds of Cr to Ni, VASP's U, which acts on other orbitals than our DFT code's, gave the d states 1 to 9 points more of the valence edge, in one made the lowest empty state another band's, and moved the d states' centre up by up to 0.4 eV and the anion's p down by up to 0.6 in the five where those were compared, while another choice of orbitals often changes a share by 10 to 60% of itself."}, "notes": ["Our DFT code projects the states on free atoms' orbitals, made orthogonal by Löwdin's method, and our own script averages over energy, so counts and shares are approximate.", "A shell's centre is the mean energy of the middle 80% of its filled states, over all its element's atoms, and its marks are the means around their 10% and 90% points. Its count includes its share of the bonds, so a formally empty shell has one too.", "What a shell has below the lowest energy that is counted, as in the 2s bands of N, O and F, is left out, so its count can be short.", "Energies are from the valence-band top, and states are counted down to −12 eV. A shell may have gaps between its marks, so its centre is a mean and needn't be a level. Weight in a distant band can pull a mark far out, and the centre too.", "The U lowers the filled states of the shell that it acts on and raises the empty ones, so these figures depend on its size.", "The shares of the highest filled and the lowest empty state are means over any states that are degenerate with them. Those within 0.3 eV can differ, since a flatter band nearby can outweigh that state.", "The rest of the states lies in shells that aren't named, such as most elements' outer s, or in no orbital, as between the atoms. At the lowest empty state it is so large that the named shells are a poor description. Most metals' empty p shells aren't projected on, so their neighbours' counts and shares take in part of that weight.", "The remaining notes are on the crystal's structure and ground state.", "In our tests on oxides, the gap in r²SCAN with a U missed measured ones by 0.5 eV on average, and was about as often too wide as too narrow.", "r²SCAN+U can choose the wrong magnetic order, or give one to a crystal that really has none."], "caution": "The crystal's structure or ground state is in some doubt; see the notes after the results.", "structure": {"cell": {"a": 5.164, "b": 5.181, "c": 10.282, "alpha": 90.78, "beta": 90.65, "gamma": 119.78}, "sites": [["Li", "1a", 0, 0, 0], ["Li", "1a", 0.0144, 0.9914, 0.4994], ["Li", "1a", 0.6736, 0.6862, 0.7478], ["Li", "1a", 0.6961, 0.66, 0.2489], ["Mn", "1a", 0.3443, 0.6652, 0.0327], ["Mn", "1a", 0.3473, 0.0139, 0.7825], ["Mn", "1a", 0.6824, 0.3347, 0.5308], ["Fe", "1a", 0.0333, 0.3321, 0.2829], ["B", "1a", 0.0089, 0.339, 0.7899], ["B", "1a", 0.3494, 0.6724, 0.5387], ["B", "1a", 0.3502, 0.9983, 0.2895], ["B", "1a", 0.6831, 0.333, 0.0422], ["O", "1a", 0.0732, 0.9739, 0.3042], ["O", "1a", 0.1072, 0.4059, 0.4971], ["O", "1a", 0.2831, 0.5892, 0.8193], ["O", "1a", 0.3126, 0.9148, 0.5688], ["O", "1a", 0.3711, 0.7526, 0.2514], ["O", "1a", 0.4167, 0.0912, -0.0006], ["O", "1a", 0.6052, 0.2683, 0.3166], ["O", "1a", 0.6261, 0.6998, 0.554], ["O", "1a", 0.71, 0.6092, 0.0568], ["O", "1a", 0.7719, 0.3727, 0.7483], ["O", "1a", 0.9269, 0.2979, 0.0721], ["O", "1a", 0.9757, 0.0615, 0.8055]], "relaxed_in": "r²SCAN+U (U = 1.7 eV on Mn and 2.5 eV on Fe)", "starting_structure": "a calculated one from the Materials Project"}, "values": {"filled_shells": {"Mn 3d": {"electrons_per_atom": 5.2, "centre_eV": -2.58, "lower_mark_eV": -5.2, "upper_mark_eV": -0.8}, "Fe 3d": {"electrons_per_atom": 6.2, "centre_eV": -3.23, "lower_mark_eV": -6.1, "upper_mark_eV": -0.2}, "B 2p": {"electrons_per_atom": 1.0, "centre_eV": -5.91, "lower_mark_eV": -6.8, "upper_mark_eV": -3.7}, "O 2p": {"electrons_per_atom": 5.1, "centre_eV": -4.26, "lower_mark_eV": -7.1, "upper_mark_eV": -1.7}}, "shares_within_0.3_eV_of_the_valence_band_top_percent": {"Fe 3d": 84, "O 2p": 11, "Mn 3d": 3, "the rest": 1}, "shares_within_0.3_eV_of_the_conduction_band_bottom_percent": {"Fe 3d": 76, "O 2p": 6, "Mn 3d": 2, "B 2p": 2, "the rest": 14}, "shares_of_the_highest_filled_state_percent": {"Fe 3d": 88, "O 2p": 10, "Mn 3d": 1, "the rest": 1}, "shares_of_the_lowest_empty_state_percent": {"Fe 3d": 15, "O 2p": 2, "Mn 3d": 1, "B 2p": 1, "the rest": 81}}, "ground_state": {"method": "r²SCAN+U", "program": "our DFT code", "energy_above_hull_meV_per_atom": 3, "magnetic_order": "antiferromagnetic"}, "notes_on_the_results": {"notes": ["The remaining notes are on the crystal's structure and ground state.", "The lowest calculated mixture of competing phases rests on the fitted energy of Fe, with which that metal's compounds are usually off by 0.1 eV for each of its atoms, and seldom by over 0.3. Alloys and other metal-rich compounds of Fe are left out in r²SCAN+U, and one of them might lower the mixture.", "The electrons with a U may settle in several states, and this is the lowest that a search found in this cell."]}, "run_times": {"this_property": ["Our DFT code, r²SCAN+U single point with density of states (48 atoms, 45 k-points, 462-point k-mesh for the density of states, spin-polarised): 4.6 min on 16 vCPUs (AMD EPYC)."]}}